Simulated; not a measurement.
{"formula": "RbO3", "space_group": "P2_1", "property": "band gap", "method": {"name": "HSE06, without phonons or spin–orbit coupling", "program": "dft", "known_error": "We have no test on such magnets, and in our tests on 44 magnetic insulators of 3d metals HSE06 missed the measured gap by 0.7 eV on average."}, "notes": ["HSE06's band edges were sought on its k-mesh, at points where the ground state's bands lie at or near their edges, and where its own levels pointed to a narrower gap. So a place that symmetry doesn't fix is usually taken from those bands, and is only rough.", "Coordinates of k are in the reciprocal axes of the conventional cell.", "The remaining notes are on the crystal's structure and ground state.", "r²SCAN can choose the wrong magnetic order, or give one to a crystal that really has none."], "structure": {"cell": {"a": 4.359, "b": 5.922, "c": 5.533, "beta": 99.9}, "sites": [["Rb", "2a", 0.0545, 0, 0.2285], ["O", "2a", 0.2261, 0.4933, 0.3248], ["O", "2a", 0.4841, 0.1821, 0.9073], ["O", "2a", 0.5139, 0.5338, 0.2759]], "relaxed_in": "r²SCAN", "starting_structure": "a calculated one from the Materials Cloud three-dimensional crystals database, as copied in the data set Massive Atomic Diversity"}, "values": {"band_gap_eV": 3.22, "gap_type": "indirect", "valence_top_at": "Γ", "conduction_bottom_at": "zone-boundary point k = (0.5, 0.5, −0.5)", "least_direct_gap_eV": 3.4, "least_direct_gap_at": "near k = (0.36, 0.32, −0.47)", "sizes_of_the_largest_moments_within_atomic_spheres_μB": {"O": 0.3}}, "ground_state": {"method": "r²SCAN", "program": "dft", "energy_above_hull_meV_per_atom": 45, "band_gap_eV": 1.62, "magnetic_order": "antiferromagnetic"}, "run_times": {"this_property": ["HSE06 single point with band energies (8 atoms, 48 k-points, bands at 5 k-points, spin-polarised): 26 s on 16 vCPUs (AMD EPYC)."]}}